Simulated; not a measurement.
{"formula": "NiFeO3", "space_group": "R3", "property": "orbital make-up of the electronic states", "method": {"name": "r²SCAN+U (U = 2.4 eV on Ni and 2.5 eV on Fe), with Löwdin's projections of the states", "program": "our DFT code", "known_error": "In our tests on eleven compounds of Cr to Ni, VASP's U, which acts on other orbitals than our DFT code's, gave the d states 1 to 9 points more of the valence edge, in one made the lowest empty state another band's, and moved the d states' centre up by up to 0.4 eV and the anion's p down by up to 0.6 in the five where those were compared, while another choice of orbitals often changes a share by 10 to 60% of itself."}, "notes": ["Our DFT code projects the states on free atoms' orbitals, made orthogonal by Löwdin's method, and our own script averages over energy, so counts and shares are approximate.", "A shell's centre is the mean energy of the middle 80% of its filled states, over all its element's atoms, and its marks are the means around their 10% and 90% points. Its count includes its share of the bonds, so a formally empty shell has one too.", "What a shell has below the lowest energy that is counted, as in the 2s bands of N, O and F, is left out, so its count can be short.", "Energies are from the valence-band top, and states are counted down to −12 eV. A shell may have gaps between its marks, so its centre is a mean and needn't be a level. Weight in a distant band can pull a mark far out, and the centre too.", "The U lowers the filled states of the shell that it acts on and raises the empty ones, so these figures depend on its size.", "The shares of the highest filled and the lowest empty state are means over any states that are degenerate with them. Those within 0.3 eV can differ, since a flatter band nearby can outweigh that state.", "The rest of the states lies in shells that aren't named, such as most elements' outer s, or in no orbital, as between the atoms. Most metals' empty p shells aren't projected on, so their neighbours' counts and shares take in part of that weight.", "The remaining notes are on the crystal's structure and ground state.", "In our tests on oxides, the gap in r²SCAN with a U missed measured ones by 0.5 eV on average, and was about as often too wide as too narrow.", "r²SCAN+U can choose the wrong magnetic order, or give one to a crystal that really has none."], "caution": "The crystal's structure or ground state is in some doubt; see the notes after the results.", "values": {"filled_shells": {"Ni 3d": {"electrons_per_atom": 8.2, "centre_eV": -2.74, "lower_mark_eV": -5.5, "upper_mark_eV": -0.9}, "Fe 3d": {"electrons_per_atom": 5.7, "centre_eV": -5.57, "lower_mark_eV": -7.3, "upper_mark_eV": -1.8}, "O 2p": {"electrons_per_atom": 5.1, "centre_eV": -3.24, "lower_mark_eV": -6.2, "upper_mark_eV": -0.7}}, "shares_within_0.3_eV_of_the_valence_band_top_percent": {"O 2p": 65, "Ni 3d": 19, "Fe 3d": 13, "the rest": 3}, "shares_within_0.3_eV_of_the_conduction_band_bottom_percent": {"O 2p": 59, "Fe 3d": 27, "Ni 3d": 9, "the rest": 5}, "shares_of_the_highest_filled_state_percent": {"O 2p": 65, "Ni 3d": 18, "Fe 3d": 15, "the rest": 2}, "shares_of_the_lowest_empty_state_percent": {"O 2p": 56, "Fe 3d": 28, "Ni 3d": 10, "the rest": 6}, "other_spins_edge_below_the_valence_band_top_eV": 0.06, "other_spins_edge_above_the_conduction_band_bottom_eV": 1.04, "top_and_bottom_have_opposite_spins": false}, "structure": {"cell": {"a": 4.979, "c": 13.539}, "sites": [["Ni", "3a", 0, 0, 0], ["Ni", "3a", 0, 0, 0.2924], ["Fe", "3a", 0, 0, 0.5001], ["Fe", "3a", 0, 0, 0.7983], ["O", "9b", -0.002, 0.7036, 0.893], ["O", "9b", 0.0065, 0.367, 0.0662]], "relaxed_in": "r²SCAN+U (U = 2.4 eV on Ni and 2.5 eV on Fe)", "starting_structure": "a calculated one from the Materials Project"}, "ground_state": {"method": "r²SCAN+U", "program": "our DFT code", "energy_above_hull_meV_per_atom": 93, "magnetic_order": "ferrimagnetic", "kind_of_order_is_decided_in_this_method": false}, "notes_on_the_results": {"notes": ["The remaining notes are on the crystal's structure and ground state.", "The magnetic order is undecided, since the runs disagree on how the lowest states rank."]}, "run_times": {"this_property": ["Our DFT code, r²SCAN+U single point with density of states (10 atoms, 7×7×7 k-mesh, 14×14×14 k-mesh for the density of states, spin-polarised): 71 s on 16 vCPUs (AMD EPYC)."]}}